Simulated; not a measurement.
{"formula": "Ca(OH)2", "space_group": "P-3m1", "property": "the optical frequencies, with the atoms that move in each", "method": {"name": "lattice dynamics at Γ, starting from the crystal as relaxed in LDA", "program": "our DFT code", "run_in": "LDA", "as_run": ["Our DFT code calculated the vibrations at Γ by perturbation theory in LDA, for the relaxed crystal."], "in_general": "The harmonic frequencies at the zone centre of the primitive cell are calculated in the ground state's own method and magnetic order, for a metal or an insulator. They leave out the longitudinal shift, anharmonicity and the rest of the zone, so they can't show that a crystal is stable. Against 15 or more crystals' measurements, r²SCAN's and HSE06's highest frequency was typically 2 or 3% off, more if soft. Our DFT code gives the force constants, or VASP the forces on displaced atoms, from which our own scripts take them. The scripts impose the crystal's symmetry and the acoustic sum rule, and find the modes."}, "notes": ["Our DFT code calculated the vibrations at Γ by perturbation theory in LDA, for the relaxed crystal."], "structure": {"cell": {"a": 3.498, "c": 4.617}, "sites": [["Ca", "1a", 0, 0, 0], ["O", "2d", "1/3", "2/3", 0.2461], ["H", "2d", "1/3", "2/3", 0.4579]], "relaxed_in": "LDA", "starting_structure": "a measured one from the Crystallography Open Database"}, "values": {"lowest_optical_vibration_at_Γ_in_cm⁻¹": 226, "highest_vibration_at_Γ_without_the_longitudinal_shift_in_cm⁻¹": 3626}, "notes_on_the_results": {"notes": ["Optical vibrations at Γ in cm⁻¹, each with the element that has the largest share of its kinetic energy: 226 (×2, 66% H), 264 (×2, 99% O), 321 (×2, 38% Ca), 357 (51% O), 391 (94% O), 745 (×2, 99% H), 3591 (94% H), 3626 (94% H). In a polar crystal these are the transverse frequencies.", "Each element's frequency in cm⁻¹, if one of its atoms moved in every primitive cell, all in step, with the other atoms held, as a root mean square over sites and directions: Ca 220, O 571 and H 2073. That leaves out the forces between an atom and its own copies, the nearest 3.5 Å away, so an atom that moved alone could be far faster. The root mean square of all the frequencies at Γ, with the three acoustic ones as zero, is 1363 cm⁻¹."]}, "run_times": {"this_calculation": ["Our DFT code, LDA DFPT Γ-point phonons with their ground state (5 atoms, 240 k-points): 4 s on 4 vCPUs (Intel Xeon)."]}}